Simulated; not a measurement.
{"formula": "CaAu11Ga", "space_group": "C2/m", "property": "Mössbauer parameters", "of": {"nucleus": "197Au"}, "method": {"name": "r²SCAN", "program": "dft", "known_error": "Those of linear gold(I) were 11 to 38% too small, and those of square-planar gold(III) up to 1.9 mm/s off, most of all where the measured one is near zero."}, "notes": ["Spin–orbit coupling is left out, which can move the gradients at and beside Au. In our tests it moved some heavy elements' by next to nothing, and Bi's in Bi₂Se₃ by over half.", "Where the asymmetry is near 1, the signs and Vzz's axis say little."], "structure": {"cell": {"a": 5.471, "b": 13.44, "c": 6.996, "beta": 107.62}, "sites": [["Ca", "2a", 0, 0, 0], ["Au", "2c", 0, 0, 0.5], ["Au", "4e", 0.25, 0.25, 0], ["Au", "8j", 0.0739, 0.3953, 0.2187], ["Au", "8j", 0.1404, 0.1758, 0.3496], ["Ga", "2d", 0, 0.5, 0.5]], "relaxed_in": "r²SCAN", "starting_structure": "a calculated one from the Alexandria database"}, "values": {"sites": {"Au1": {"isomer_shift_mm_per_s": null, "quadrupole_splitting_mm_per_s": 1.71, "Vzz_1e21_V_per_m2": 14.2, "asymmetry": 0.93, "Vzz_axis": "at 53° to its shortest bond (to Ga)"}, "Au2": {"isomer_shift_mm_per_s": null, "quadrupole_splitting_mm_per_s": -2.13, "Vzz_1e21_V_per_m2": -17.5, "asymmetry": 0.97, "Vzz_axis": "at 25° to its shortest bond (to Au)"}, "Au3": {"isomer_shift_mm_per_s": null, "quadrupole_splitting_mm_per_s": -1.76, "Vzz_1e21_V_per_m2": -16.5, "asymmetry": 0.12, "Vzz_axis": "at 35° to its shortest bond (to Ga)"}, "Au4": {"isomer_shift_mm_per_s": null, "quadrupole_splitting_mm_per_s": -1.42, "Vzz_1e21_V_per_m2": -12.7, "asymmetry": 0.56, "Vzz_axis": "at 26° to its shortest bond (to Au)"}}}, "ground_state": {"method": "r²SCAN", "program": "dft", "energy_above_hull_meV_per_atom": 19, "magnetic_order": "none"}, "notes_on_the_results": {"notes": ["The parameters are for atoms at rest. Velocities are for the γ ray of 77.3 keV. The splitting has the sign of eQVzz, for the ground level's tabulated quadrupole moment Q of +547 mb (Stone, IAEA, INDC(NDS)-0833, 2021). A site's number counts its element's sites in the structure's order.", "At Au1 the isomer shift comes out as +0.60 mm/s.", "At Au2 the isomer shift comes out as +0.32 mm/s.", "At Au3 the isomer shift comes out as +0.88 mm/s.", "At Au4 the isomer shift comes out as +0.23 mm/s.", "By Löwdin's projections in the DFT code, Au1's d orbitals hold 9.70 electrons, and dxy + dx²−y² − (dxz + dyz)/2 − dz² is −0.01, with z along the axis of Vzz; Au2's d orbitals hold 9.74 electrons, and dxy + dx²−y² − (dxz + dyz)/2 − dz² is +0.03, with z along the axis of Vzz; Au3's d orbitals hold 9.72 electrons, and dxy + dx²−y² − (dxz + dyz)/2 − dz² is +0.05, with z along the axis of Vzz. These counts move charge from anions to cations, so they compare only between sites with like neighbours, and to about 0.03 electron. A positive imbalance makes Vzz more positive, but uneven p orbitals, which aren't counted, often outweigh it.", "The isomer shift is against a source in Pt, from the density at the nucleus by a straight line that is fitted to the measured shifts of 12 sites. It misses those by nearly a fifth of their range, so the shift isn't given as a value."]}, "run_times": {"this_property": ["r²SCAN single point with electric field gradients (13 atoms, 864 k-points): 71 s on 16 vCPUs (Intel Xeon).", "r²SCAN single point with electric field gradients on a coarser k-mesh as a check (13 atoms, 420 k-points): 97 s on 4 vCPUs (Intel Xeon).", "r²SCAN single point (13 atoms, 420 k-points): 24 s on 16 vCPUs (AMD EPYC).", "Together these used 32 vCPU-minutes."]}}